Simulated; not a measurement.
{"formula": "HfZrZn17", "space_group": "R3m", "property": "electric field gradients and quadrupole couplings", "method": {"name": "r²SCAN", "program": "dft", "known_error": "In our tests on 74 crystals, 83 quadrupole couplings of various elements lay typically 10% from the measured ones, and within 25% four times in five, though small ones can be far off."}, "notes": ["The gradients are for atoms at rest. Vzz is the tensor's principal value of largest size. A coupling is the size of eQVzz/h, for the isotope's tabulated quadrupole moment Q (Stone, IAEA, INDC(NDS)-0833, 2021). A site's number counts its element's sites in the structure's order.", "Spin–orbit coupling is left out, which can move the gradients at and beside Hf. In our tests it moved some heavy elements' by next to nothing, and Bi's in Bi₂Se₃ by over half."], "caution": "Some of these results are doubtful; see the notes after them.", "structure": {"cell": {"a": 8.693, "c": 12.743}, "sites": [["Hf", "3a", 0, 0, -0.0001], ["Zr", "3a", 0, 0, 0.3319], ["Zn", "3a", 0, 0, 0.566], ["Zn", "3a", 0, 0, 0.7679], ["Zn", "9b", 0.1598, 0.8402, 0.1508], ["Zn", "9b", 0.1658, 0.8342, 0.4988], ["Zn", "9b", 0.1718, 0.8282, 0.8485], ["Zn", "18c", 0.0009, 0.3034, 0.666]], "relaxed_in": "r²SCAN", "starting_structure": "a calculated one from the Alexandria database"}, "values": {"sites": {"Hf": {"Vzz_1e21_V_per_m2": 3.99, "asymmetry": 0.0, "isotope": "177Hf", "quadrupole_coupling_size_MHz": 325, "highest_NQR_line_MHz": 69.7}, "Zr": {"Vzz_1e21_V_per_m2": 1.39, "asymmetry": 0.0, "isotope": "91Zr", "quadrupole_coupling_size_MHz": 5.92, "highest_NQR_line_MHz": 1.78}, "Zn1": {"Vzz_1e21_V_per_m2": -3.33, "asymmetry": 0.0, "Vzz_axis": "along c (towards a neighbouring Zn)", "isotope": "67Zn", "quadrupole_coupling_size_MHz": 9.81, "highest_NQR_line_MHz": 2.94}, "Zn2": {"Vzz_1e21_V_per_m2": -3.39, "asymmetry": 0.0, "Vzz_axis": "along c (towards a neighbouring Zn)", "isotope": "67Zn", "quadrupole_coupling_size_MHz": 10.0, "highest_NQR_line_MHz": 3.0}, "Zn3": {"Vzz_1e21_V_per_m2": 1.64, "asymmetry": 0.25, "Vzz_axis": "at 85° to its shortest bond (to Zn)", "isotope": "67Zn", "quadrupole_coupling_size_MHz": 4.85, "highest_NQR_line_MHz": 1.44}, "Zn4": {"Vzz_1e21_V_per_m2": 1.18, "asymmetry": 0.3, "Vzz_axis": "at 80° to its shortest bond (to Zn)", "isotope": "67Zn", "quadrupole_coupling_size_MHz": 3.49, "highest_NQR_line_MHz": 1.03}, "Zn5": {"Vzz_1e21_V_per_m2": 1.71, "asymmetry": 0.25, "Vzz_axis": "along c", "isotope": "67Zn", "quadrupole_coupling_size_MHz": 5.06, "highest_NQR_line_MHz": 1.5}, "Zn6": {"Vzz_1e21_V_per_m2": -3.03, "asymmetry": 0.95, "Vzz_axis": "at 41° to its shortest bond (to Zn)", "isotope": "67Zn", "quadrupole_coupling_size_MHz": 8.94, "highest_NQR_line_MHz": 2.39}}}, "ground_state": {"method": "r²SCAN", "program": "dft", "energy_above_hull_meV_per_atom": 11, "magnetic_order": "none"}, "notes_on_the_results": {"notes": ["At Hf and Zr, a coarser mesh of k-points may change the gradient by up to a quarter, or by 0.04 × 10²¹ V/m² where it is small.", "Where the asymmetry is near 1, Vzz's sign and axis say little."]}, "run_times": {"this_property": ["r²SCAN single point with electric field gradients, 2 runs (19 atoms): 26 s (400 k-points) and 75 s (864 k-points) on 16 vCPUs."]}}